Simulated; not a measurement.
{"formula": "K2ZrSe3", "space_group": "Cmcm", "property": "spin–orbit splittings at the band edges", "method": {"name": "r²SCAN with spin–orbit coupling", "program": "dft", "known_error": "In our tests on 11 semiconductors with no atom heavier than tellurium, r²SCAN's split-off energies were typically 5% under the measured ones (in Carrier and Wei, arXiv:cond-mat/0403409), while its gaps are usually too narrow, and its spin splittings have had only one test against measurement (Sakano et al., arXiv:1205.3005)."}, "notes": ["The bands, and so the gap, were made self-consistent with spin–orbit coupling, with no atom moved.", "The crystal has an inversion, which with time reversal keeps every level twofold, so no band's spins are split.", "Coordinates of k are in the reciprocal axes of the conventional cell.", "The remaining notes are on the crystal's structure and ground state.", "The gap in r²SCAN+rVV10 is typically 20 to 30% too narrow, by our tests."], "values": {"r²SCAN_gap_without_the_coupling_eV": 1.5, "r²SCAN_gap_with_the_coupling_eV": 1.48, "valence_top_at": "zone-boundary point k = (1, 0, 0)", "conduction_bottom_at": "zone-boundary point k = (1, 0, 0)", "valence_spin_splitting_meV": 0, "valence_spin_splitting_coefficient_α_eV_Å": 0, "conduction_spin_splitting_meV": 0, "conduction_spin_splitting_coefficient_α_eV_Å": 0}, "structure": {"cell": {"a": 12.277, "b": 8.726, "c": 7.121}, "sites": [["K", "8g", 0.1615, 0.1699, 0.25], ["Zr", "4c", 0, 0.5891, 0.25], ["Se", "4c", 0, 0.8705, 0.25], ["Se", "8e", 0.3521, 0, 0]], "relaxed_in": "r²SCAN+rVV10", "starting_structure": "a calculated one from the Alexandria database"}, "ground_state": {"method": "r²SCAN+rVV10", "program": "dft", "energy_above_hull_meV_per_atom": 29, "magnetic_order": "none"}, "notes_on_the_results": {"notes": ["Without the coupling, neither edge is a threefold level that lies clear of the other bands, so no split-off energy is given.", "The remaining notes are on the crystal's structure and ground state.", "The crystal lies 29 meV per atom above another structure of this formula, one built by analogy with a form of Na₂ZrSe₃, in space group C2/m."]}, "run_times": {"this_property": ["r²SCAN single point, 2 runs (12 atoms): 11 s (36 k-points) and 23 s (120 k-points) on 4 vCPUs (Intel Xeon).", "r²SCAN single point with band energies (12 atoms, 36 k-points, bands at 58 k-points): 18 s on 16 vCPUs (Intel Xeon).", "r²SCAN single point with band energies (12 atoms, 36 k-points, bands at 4 k-points): 13 s on 4 vCPUs (Intel Xeon).", "r²SCAN+SOC single point with band energies (12 atoms, 36 k-points, with a search for the band edges over many further k-points): 22 s on 16 vCPUs (Intel Xeon).", "Together these used 14 vCPU-minutes."]}}